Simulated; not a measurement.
{"formula": "Fe3Ni", "space_group": "P2/m", "property": "magnetocrystalline anisotropy and orbital moments", "method": {"name": "r²SCAN with spin–orbit coupling, in the projected form, by second variation, summed by tetrahedra, without the spins' canting", "program": "dft", "known_error": "On 20 ferromagnetic metals in our tests, given their measured structures and orders, it had the measured easy direction for 16 and the anisotropy constant within a factor of two for 10, but another order can reverse its sign. r²SCAN has no unique form for spins that can tilt. On 60 random magnets with small cells, in the DFT code but with smearing, older PAW data and coarser k-meshes, the spin–orbit part in its multicollinear form, which we trust less, differed from the projected form's by a median of 21%, and had the other sign for 6."}, "notes": ["The anisotropy field is 2K/M, the magnetic hardness is √(K/μ₀M²), and the bound on the energy product is for a coercivity as large as that field.", "The anisotropy is for 0 K, and includes the dipolar energy. We haven't tested the orbital moments against measurements.", "An element's sites are numbered as they come in the structure.", "The remaining notes are on the crystal's structure and ground state.", "r²SCAN puts the magnetic metals Cr, Fe and Co too low in energy beside many of their compounds, so one that has been made can seem unstable, most of all where that element is among its competing phases.", "r²SCAN can give a metal moments that are too large, or that the real one lacks, and can choose the wrong order."], "structure": {"cell": {"a": 2.466, "b": 4.026, "c": 4.713, "beta": 100.17}, "sites": [["Fe", "1a", 0, 0, 0], ["Fe", "2n", 0.2473, 0.5, 0.7519], ["Ni", "1g", 0.5, 0, 0.5]], "relaxed_in": "r²SCAN", "starting_structure": "a calculated one from the Alexandria database"}, "values": {"anisotropy_constant_MJ_per_m3": 1.17, "anisotropy_energy_meV_per_magnetic_atom": 0.084, "easy_axis": "[1 0 −0.07]", "hard_axis": "[0.57 0 1]", "direction_is_clear_of_the_k_point_error": true, "anisotropy_field_T": 1.3, "magnetic_hardness_parameter": 0.53, "bound_on_the_energy_product_kJ_per_m3": 1054, "spin_magnetisation_T": 2.3, "orbital_moments_μB": {"spins along [1 0 −0.07]": {"Fe1": 0.051, "Fe2": 0.05, "Ni": 0.065}, "spins along b": {"Fe1": 0.047, "Fe2": 0.049, "Ni": 0.054}}}, "ground_state": {"method": "r²SCAN", "program": "dft", "energy_above_hull_meV_per_atom": 28, "magnetic_order": "ferromagnetic"}, "notes_on_the_results": {"notes": ["Spin–orbit coupling is added to the collinear state by second variation. In r²SCAN the spin moments within atomic spheres are Fe1 2.84, Fe2 2.87, Ni 0.96 μB. The magnetic atoms are taken to be those of Fe1, Fe2 and Ni.", "The easiest direction is [1 0 −0.07]. Spins along b cost 0.084 meV per magnetic atom more, and along [0.57 0 1], the hardest, 0.101. The barrier between the first two is K = 1.17 MJ/m³, to within about 0.03 from the k-points and how they are summed.", "In meV per magnetic atom, the energy along b less that along [1 0 −0.07] is made of +0.073 from spin–orbit coupling in second variation with smearing, +0.004 from removing the smearing and +0.007 from the dipolar fields between the atoms (without a sample's shape). Half the change in each element's spin–orbit energy is Fe −0.003, Ni +0.075. That splits what two elements cause together equally between them, and would add up to the first part if second order were exact.", "Orbital moments are means over a site's atoms, projected on orthogonalised (Löwdin) atomic orbitals, in second variation, and positive where parallel to the atom's spin.", "The dipolar part is summed over the spin density of the run without spin–orbit coupling. It leaves out each atom's field on itself, taking an atom to be all the points that lie nearest to it.", "In its projected form, r²SCAN sees the spin density only along the direction that is being tested, so a tilt of the spins away from that direction has no exchange field. Symmetry lets the spins cant when they lie along some of these directions. The projected form leaves out the energy of that canting, which can exceed the whole anisotropy, and reverse its sign.", "The finest k-mesh has 7,168 points. The directions' energies are summed on it by tetrahedra, which have no smearing but converge more slowly with the k-mesh. The density, the spin and orbital moments and the elements' shares have a Gaussian smearing of 0.1 eV. The PAW data and the cutoff, of 561 eV, are the defaults of the DFT code."]}, "run_times": {"this_property": ["r²SCAN single point (4 atoms, 896 k-points, spin-polarised): 25 s on 4 vCPUs (Intel Xeon).", "NumPy and SciPy, dipolar sum over the spin density: 1 s on 4 vCPUs (Intel Xeon).", "r²SCAN single point with force-theorem magnetic anisotropy, continued from the converged state (4 atoms, 896 k-points, 7,168-point k-mesh for the non-self-consistent bands, spin-polarised): 4.0 min on 4 vCPUs (Intel Xeon).", "Together these used 18 vCPU-minutes."]}}